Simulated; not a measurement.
{"formula": "Ba3In2P4", "space_group": "Pnnm", "property": "electronic permittivity and Born charges", "method": {"name": "HSE06 perturbation theory, with the ions held, on the structure from r²SCAN+rVV10", "program": "dft", "known_error": "In our tests of HSE06 on 19 crystals without moments, the electronic permittivity was typically 2% from the measured one, and at worst 35% too low."}, "notes": ["The structure's stability wasn't tested in HSE06."], "caution": "Some of these results are doubtful; see the notes after them.", "structure": {"cell": {"a": 7.395, "b": 16.759, "c": 4.386}, "sites": [["Ba", "2a", 0, 0, 0], ["Ba", "4g", 0.3101, 0.2028, 0], ["In", "4g", 0.1268, 0.4179, 0], ["P", "4g", 0.2221, 0.5664, 0], ["P", "4g", 0.2604, 0.8399, 0]], "relaxed_in": "r²SCAN+rVV10", "starting_structure": "a guess, made by putting other elements into another crystal's structure, and relaxing or resizing it with learned potentials"}, "values": {"electronic_permittivity": null, "refractive_index": null, "principal_refractive_indices": null, "birefringence": null, "reflectance_below_the_gap": null, "electronic_polarisability_Å3_per_formula_unit": null, "electronic_permittivity_tensor": null, "born_charges_e": null}, "ground_state": {"method": "r²SCAN+rVV10", "program": "dft", "energy_above_hull_meV_per_atom": 11, "magnetic_order": "none"}, "notes_on_the_results": {"notes": ["Those differ slightly, which adds to the error of any difference between the runs, and can by itself fail a check.", "The numbers that follow are only as calculated, and are too unsure to count as results. The response to a field didn't converge with the k-points of our usual mesh, and no finer one was run.", "Electronic permittivity ε∞, with the ions held: 7.45 along a, 7.90 along b and 8.40 along c, with a mean of 7.92. Well below the gap and above the vibrations, the mean gives a refractive index of 2.813, and the birefringence is 0.169.", "Born charges in e, as means over directions: Ba1 +2.50 (principal values +1.53, +2.20 and +3.77), Ba2 +2.61 (principal values +1.80, +2.32 and +3.71), In +2.33 (principal values +1.77, +2.38 and +2.85), P1 −3.01 (principal values −3.43, −3.11 and −2.50), P2 −3.18 (principal values −3.76, −3.19 and −2.59).", "Where the gap without exact exchange is narrow or closed, as it is here, HSE06's electronic permittivity can be far off.", "The remaining notes are on the crystal's structure and ground state.", "The crystal lies 11 meV per atom above another structure of this formula, one from the Materials Project in space group C2/c.", "At its size, the gap in r²SCAN+rVV10 is typically 20 to 40% too narrow, by our tests, and can be under half the real one."]}, "run_times": {"this_property": ["HSE06 single point (18 atoms, 18 k-points): 31 s on 16 vCPUs (Intel Xeon).", "HSE06 DFPT permittivity and Born charges with their ground state (18 atoms, 18 k-points): 33 min on 32 vCPUs (Intel Xeon).", "r²SCAN DFPT permittivity and Born charges with their ground state (18 atoms, 18 k-points): 94 s on 16 vCPUs (Intel Xeon).", "r²SCAN DFPT permittivity and Born charges with their ground state (18 atoms, 80 k-points, further k-points of its own for the field's response): 65 s on 16 vCPUs (AMD EPYC).", "Together these used 18 vCPU-hours."]}}